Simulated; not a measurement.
{"material": "amorphous Zn₄₀In₃₄Sn₂₆ oxide", "family": "amorphous oxide semiconductors", "design": {"base": "In", "second": "Zn", "second_percent": 40, "third": "Sn", "third_percent": 26, "fourth": null, "fourth_percent": 0}, "nominal_atomic_percent": {"In": 13.99, "O": 58.85, "Sn": 10.7, "Zn": 16.46}, "method": "One cell of this glass, which learned potentials quenched from the melt and DFT then relaxed. One cell's values scatter about the glass's. Springs kept the hot anions from pairing. So fast a quench leaves more disorder than a real glass has, and the composition may really crystallise or unmix. VASP then calculated the cells in r²SCAN+rVV10 at one k-point, without spin. A cell counts as relaxed if no force is over 0.15 eV/Å. A learned potential proposes how the ions follow a strain or a field, and directions in which it slides are pinned. That can leave one cell's modulus a fifth too high. The moduli are Voigt's averages, an upper bound. Neighbours are counted within 1.32 times the cation's usual distance to its three nearest anions, and their means are over the cations. The mean bond length averages each kind of bond's median. The formation energy is from the elements' crystals and molecules, whose runs had their own cutoff and k-meshes, with no correction. The electrons' responses are plain r²SCAN's. The spectrum is of independent electrons on a finer mesh, with the empty bands raised by HSE06's shift. Tauc's line is fitted where α is 30,000 to 200,000 per cm, and no gap is given where it ends well below the cells' lowest transitions. The index is at 633 nm, from ε∞ in a finite field, with that spectrum's dispersion.", "check_against_measurements": {"summary": "Against measurements on dense films and bulk glasses of oxides and oxynitrides, this method's mean error, and its root-mean-square error in a change, were: density 1% low and 5% (45 cases); Young's modulus 18% low and 21% (29 cases); index 1% high and 3% (34 cases); dielectric constant κ 3% low and 37% (76 cases); Tauc gap 13% low and 23% (31 cases, and 1 with no value). Over amorphous materials of all sorts, they were 1% high and 2% for 50 bond lengths, and 1% high and 13% for 53 coordination numbers. No formation energy or thermal conductivity was compared.", "properties": {"density": {"bar": "met", "least_change_taken_as_resolved": "12%"}, "Young's modulus": {"bar": "missed, with an error in a change of 21% (23% among films), against a bar of 11% and 64% for predicting no change", "least_change_taken_as_resolved": "26%"}, "refractive index": {"bar": "missed, with an error in a change of 4.1% among films, against a bar of 3.5% and 19% for predicting no change", "least_change_taken_as_resolved": "7%"}, "dielectric constant κ": {"bar": "missed, with an error in a change of 37% (45% among films), against a bar of 15% and 90% for predicting no change", "least_change_taken_as_resolved": "57%"}, "mean bond length": {"bar": "missed, with an error in a change of 2.7% among films, against a bar of 2% and 22% for predicting no change", "least_change_taken_as_resolved": "4%"}, "mean coordination number": {"bar": "missed, with an error in a change of 13% (15% among films), against a bar of 10% and 69% for predicting no change", "least_change_taken_as_resolved": "17%"}}}, "atoms_in_the_cell": {"In": 14, "O": 59, "Sn": 11, "Zn": 16}, "density_g_per_cm3": 6.32, "youngs_modulus_gpa": 113.023, "mean_coordination": 5.171, "mean_bond_length_angstrom": 2.084, "formation_energy_ev_per_atom": -1.681, "bulk_modulus_gpa": 110.639, "shear_modulus_gpa": 42.498, "failures": [], "structure_from_the_learned_potential": {"cubic_cell_side_angstrom": 10.87, "positions_angstrom": {"In": [[5.591, 9.106, 9.034], [7.129, 6.381, 3.724], [10.197, 10.751, 8.679], [7.992, 9.33, 0.881], [2.304, 9.289, 8.102], [1.317, 3.591, 5.305], [7.415, 1.559, 8.676], [4.548, 0.897, 5.793], [1.457, 6.023, 8.934], [2.29, 7.436, 0.832], [2.33, 2.084, 2.603], [2.925, 0.744, 10.339], [1.34, 10.846, 5.088], [10.593, 7.84, 3.363]], "O": [[1.789, 0.029, 2.913], [1.316, 0.029, 9.194], [7.661, 9.853, 4.818], [2.88, 0.021, 6.683], [7.585, 4.652, 4.67], [4.734, 7.338, 7.928], [5.003, 5.808, 3.141], [9.618, 1.481, 2.139], [10.413, 5.535, 8.53], [4.922, 3.842, 10.124], [6.27, 8.431, 0.141], [6.859, 5.783, 1.403], [8.652, 0.402, 7.356], [10.046, 7.059, 5.265], [1.666, 5.259, 0.051], [7.421, 8.376, 8.267], [6.3, 2.986, 1.844], [2.454, 1.869, 4.782], [1.319, 1.394, 0.765], [0.461, 2.399, 6.906], [1.891, 7.406, 7.179], [1.142, 8.813, 4.535], [3.676, 8.451, 2.126], [7.869, 1.889, 4.843], [0.705, 8.799, 1.367], [8.099, 5.8, 7.322], [1.651, 7.917, 9.791], [7.152, 0.068, 2.001], [9.681, 2.056, 9.322], [3.093, 2.212, 8.839], [9.097, 6.556, 2.721], [10.041, 3.754, 5.108], [3.76, 9.866, 9.497], [8.193, 5.172, 9.949], [8.186, 3.097, 7.25], [0.431, 10.066, 6.883], [4.036, 7.763, 5.117], [10.132, 8.441, 8.464], [0.913, 3.551, 3.148], [9.488, 9.674, 2.596], [7.439, 2.5, 10.555], [4.194, 0.89, 1.16], [2.628, 5.191, 5.215], [5.125, 2.71, 4.778], [1.571, 6.5, 2.663], [5.333, 4.788, 6.837], [6.759, 7.415, 5.49], [9.782, 4.117, 1.338], [10.228, 0.744, 4.669], [2.911, 4.938, 7.928], [9.721, 10.338, 10.797], [4.074, 6.459, 0.286], [5.663, 2.17, 7.413], [3.403, 3.807, 2.132], [9.106, 7.553, 10.836], [4.654, 10.498, 4.098], [5.699, 10.049, 6.677], [6.474, 0.14, 9.957], [6.453, 8.237, 2.909]], "Sn": [[8.785, 5.801, 0.913], [8.845, 6.925, 8.766], [0.149, 10.778, 1.59], [4.39, 3.604, 8.255], [9.504, 1.968, 6.108], [6.631, 3.397, 5.865], [8.456, 0.324, 3.602], [6.167, 1.314, 0.795], [5.741, 8.983, 4.824], [5.349, 7.264, 1.532], [3.569, 6.401, 6.561]], "Zn": [[10.78, 8.567, 10.401], [7.706, 9.626, 6.751], [9.167, 5.456, 5.728], [0.839, 4.779, 1.686], [0.116, 8.188, 6.437], [1.798, 1.347, 7.716], [6.389, 6.64, 7.206], [3.733, 10.342, 2.44], [5.174, 3.747, 3.116], [9.833, 3.214, 3.2], [9.376, 3.927, 8.743], [9.381, 2.347, 0.333], [6.545, 4.216, 0.201], [3.515, 4.587, 0.336], [2.691, 8.038, 3.817], [3.1, 5.398, 3.364]]}}, "structure_relaxed_by_dft": {"cubic_cell_side_angstrom": 10.881, "positions_angstrom": {"In": [[5.61, 9.093, 9.021], [7.124, 6.394, 3.732], [10.229, 10.784, 8.672], [7.96, 9.45, 0.701], [2.336, 9.291, 8.123], [1.3, 3.594, 5.314], [7.425, 1.533, 8.682], [4.558, 0.882, 5.824], [1.467, 6.03, 8.949], [2.288, 7.441, 0.843], [2.318, 2.091, 2.615], [2.923, 0.763, 10.351], [1.339, 10.849, 5.082], [10.589, 7.869, 3.361]], "O": [[1.796, 0.034, 2.911], [1.337, 0.013, 9.206], [7.678, 9.851, 4.82], [2.887, 10.87, 6.677], [7.574, 4.651, 4.666], [4.746, 7.323, 7.947], [4.986, 5.81, 3.164], [9.619, 1.494, 2.119], [10.425, 5.538, 8.622], [4.903, 3.821, 10.152], [6.263, 8.399, 0.123], [6.847, 5.799, 1.425], [8.663, 0.394, 7.357], [10.05, 7.083, 5.266], [1.659, 5.283, 0.065], [7.445, 8.368, 8.275], [6.343, 3.007, 1.866], [2.438, 1.876, 4.797], [1.326, 1.405, 0.766], [0.445, 2.392, 6.915], [1.897, 7.411, 7.192], [1.145, 8.82, 4.535], [3.672, 8.472, 2.122], [7.866, 1.872, 4.84], [0.722, 8.824, 1.345], [8.15, 5.788, 7.332], [1.693, 7.931, 9.798], [7.158, 0.068, 2.005], [9.662, 2.06, 9.33], [3.09, 2.206, 8.826], [9.099, 6.566, 2.734], [10.038, 3.752, 5.107], [3.813, 9.927, 9.485], [8.154, 5.208, 9.967], [8.185, 3.085, 7.25], [0.424, 10.101, 6.88], [4.042, 7.772, 5.141], [10.162, 8.45, 8.459], [0.905, 3.561, 3.147], [9.519, 9.699, 2.582], [7.398, 2.52, 10.53], [4.219, 0.894, 1.146], [2.615, 5.193, 5.226], [5.12, 2.696, 4.796], [1.554, 6.516, 2.675], [5.358, 4.77, 6.861], [6.773, 7.41, 5.518], [9.762, 4.148, 1.326], [10.239, 0.749, 4.658], [2.917, 4.936, 7.939], [9.76, 10.363, 10.775], [4.07, 6.443, 0.317], [5.669, 2.146, 7.447], [3.419, 3.787, 2.152], [9.119, 7.589, 10.839], [4.653, 10.503, 4.125], [5.723, 10.049, 6.705], [6.645, 0.049, 10.047], [6.413, 8.247, 2.947]], "Sn": [[8.766, 5.848, 0.915], [8.869, 6.935, 8.78], [0.152, 10.794, 1.581], [4.395, 3.598, 8.272], [9.507, 1.96, 6.105], [6.64, 3.383, 5.867], [8.471, 0.306, 3.592], [6.185, 1.34, 0.818], [5.754, 8.986, 4.846], [5.343, 7.281, 1.546], [3.57, 6.402, 6.569]], "Zn": [[10.816, 8.579, 10.394], [7.745, 9.614, 6.753], [9.174, 5.469, 5.701], [0.801, 4.8, 1.692], [0.12, 8.208, 6.442], [1.8, 1.33, 7.695], [6.415, 6.606, 7.224], [3.752, 10.365, 2.45], [5.195, 3.761, 3.131], [9.827, 3.224, 3.19], [9.342, 3.945, 8.744], [9.371, 2.376, 0.326], [6.534, 4.249, 0.192], [3.5, 4.578, 0.36], [2.702, 8.044, 3.826], [3.081, 5.389, 3.368]]}}, "run_times": ["melt and quench on the learned potential PET-MAD-S 1.6 (with VASP's single points, to correct its pressure), 6 runs (97 to 102 atoms): 2,418 to 6,190 s each on 16 vCPUs (AMD EPYC, Intel Xeon).", "r²SCAN+rVV10 relaxation in VASP, 6 runs (97 to 102 atoms): 801 to 2,962 s each on 16 vCPUs (AMD EPYC).", "r²SCAN response to a field in VASP, 4 runs (97 to 102 atoms): 2,385 to 2,827 s each on 16 vCPUs (AMD EPYC).", "r²SCAN+rVV10 force constants in VASP, 4 runs (97 to 102 atoms): 1,295 to 2,455 s each on 16 vCPUs (AMD EPYC, Intel Xeon).", "r²SCAN+rVV10 elastic constants in VASP, 6 runs (97 to 102 atoms): 2,422 to 3,393 s each on 16 vCPUs (AMD EPYC, Intel Xeon).", "HSE06 levels in VASP, 4 runs (97 to 102 atoms): 228 to 365 s each on 16 vCPUs (AMD EPYC, Intel Xeon).", "r²SCAN optical spectrum in VASP, 4 runs (97 to 102 atoms): 1,410 to 2,788 s each on 16 vCPUs (AMD EPYC, Intel Xeon)."]}